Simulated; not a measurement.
{"fragment": "MoO2I2", "formula": "MoO2I2", "face": "tetragonal MoSi₂(112)", "about": "Part of a network of reactions for the thermal atomic layer deposition of MoSi2 on itself. The slab was cut from the crystal at rev-vdW-DF2's lattice (a = 3.215, c = 7.867 Å), and is 8.3 Å thick, with its lowest 57% of atoms held and Si outermost. In rev-vdW-DF2 it had the lowest surface energy of 19 endings of 9 low-index faces that aren't polar, each in its smallest cell, at chemical potentials midway between those of the film's equilibria with its two neighbouring solids. In rev-vdW-DF2's tests of this slab with Cl, CO and an adatom, a finer k-mesh than the energies' moved an energy of adsorption by up to 0.02 eV (1.8%), a wider cell (where the site was the same) by 0.03 eV (2.3%), and more held layers by 0.09 eV (7.4%), where the percentages are of those energies' mean size. Its outer atoms shift off their symmetric places, in patterns that lie within 0.02 eV a cell of one another. The film is taken to be this form of the crystal, though it may grow in another, or be amorphous.", "method": "Plane-wave PAW DFT. rev-vdW-DF2 made the structures and vibrations, from starts that learned potentials proposed, and r²SCAN+rVV10, optB88-vdW and RPBE are single points on those structures. optB88-vdW is close kin to rev-vdW-DF2, so their agreement shows little, and RPBE has no dispersion, so it binds large fragments too weakly. A star marks what is adsorbed. Each fragment is alone in its cell on a clean face, where a film that grows is crowded and rough. Energies are electronic, with no zero-point energy unless they say so. The slab is Mo24Si60, with its lowest 48 atoms held, in a cell of 1.24 nm² by 25 Å, with a dipole correction. Its k-mesh is 2×2 shifted for structures and 3×3 for energies, which are extrapolated from a Gaussian smearing of 0.2 eV. Each energy had a search for lower electronic states. rev-vdW-DF2's also tested for a magnet, and the other methods have spin only where it found one. Free molecules and solids were relaxed in rev-vdW-DF2 too, in cells and meshes of their own, and each method has one cutoff for them and the slab. Atoms count as bonded within 1.22 times the sum of their covalent radii plus 0.1 Å, and hollows of different stacking aren't told apart. Wavenumbers are with the slab held still, so by the reduced mass the stretch of a bond to one of its atoms is too low, by up to about half where that atom is much the lighter.", "search": "The learned potential PET-MAD relaxed 112 starts, which were made by bringing the free molecule down onto the face, and as that could put its centre on the slab, 72 more that were docked. It then tried 96 changes to the lowest. Another learned potential relaxed 144 more starts. DFT relaxed 5 of the proposed structures.", "known_errors": ["Against 9 binding energies of H, O and small molecules on Ru, Rh and Ir, derived from measurements, the mean absolute error was 0.33 eV (29% of the mean size) in rev-vdW-DF2, 0.49 (43%) in r²SCAN+rVV10, 0.33 (29%) in optB88-vdW and 0.29 (25%) in RPBE. In rev-vdW-DF2, all of them were too strong. RPBE's error is mostly that of NH₃ and two alkanes, which it binds too weakly or not at all. In rev-vdW-DF2, 7 differences between them of over 0.2 eV (0.61 on average) were 25% off, and 100% had the right sign. So rev-vdW-DF2 missed our pass mark (0.2 eV and 25%, with differences under 50% off and 85% right in sign). Trends between faces are barely tested. No measured case had a halogen, a precursor or a large ligand, or was on Mo or a compound.", "In all 26 whole reactions that were checked against tabulated enthalpies (of metal halides, carbonyls and RuO₄), all four methods put the way from the gaseous precursor to the film too far uphill, by a mean 1.6 to 1.9 eV a molecule (47% to 57% of the mean size). Their spread doesn't show this error, and how it's shared among the steps is unknown.", "A random 75 early fragments were searched again, about three times as hard and from another seed. In rev-vdW-DF2 that found a state over 0.1 eV lower (3% of a mean formation energy) in 6 of them, by at most 0.8 eV. The larger ones among them had had about 50 to 65 starts on PET-MAD, where later ones have 112."], "first_starts_that_became_something_else_on_PET-MAD": {"MoO2I* + I*": 4}, "adsorption_energy_eV": {"reaction": "MoO2I2(g) → MoO2I2*", "rev-vdW-DF2": -3.28, "r²SCAN+rVV10": -3.78, "optB88-vdW": -3.28, "RPBE": -1.44, "range": "2.34 eV, 79% of their mean size (0.50 eV without RPBE)", "signs": "agree"}, "formation_energy_eV": {"reaction": "Mo(solid) + 2 HI(g) + 2 H2O(g) → MoO2I2* + 3 H2(g)", "rev-vdW-DF2": -3.86, "r²SCAN+rVV10": -4.19, "optB88-vdW": -4.19, "RPBE": -2.27, "range": "1.92 eV, 53% of their mean size (0.33 eV without RPBE)", "signs": "agree"}, "desorption": {"about": "Whole, by detailed balance with an ideal gas, assuming that every collision sticks with no barrier, on 15 sites a nm². It may react sooner. The adsorbate's atoms vibrate harmonically on a rigid slab, with imaginary modes and those under 50 cm⁻¹ raised to that, which understates the entropy of what is loosely bound.", "°C": [200, 300, 400], "rev-vdW-DF2_zero_point_change_on_adsorbing_eV": 0.01, "free_energy_of_adsorption_at_10_Pa_eV": {"rev-vdW-DF2": [-1.81, -1.51, -1.22], "r²SCAN+rVV10": [-2.31, -2.01, -1.72], "optB88-vdW": [-1.81, -1.51, -1.22], "RPBE": [0.03, 0.33, 0.62]}, "log10_rate_constant_per_s": {"rev-vdW-DF2": [-15.6, -9.7, -5.6], "r²SCAN+rVV10": [-21.0, -14.1, -9.3], "optB88-vdW": [-15.7, -9.7, -5.6], "RPBE": [4.0, 6.5, 8.2], "range": [25.0, 20.6, 17.5], "range_without_RPBE": [5.4, 4.4, 3.7]}}, "in_rev-vdW-DF2": {"bonded": "Mo to 2 Mo and 5 Si; I to 1 Si (×2); O to 2 Si; O to 1 Mo and 1 Si", "bonds_to_the_slab_Å": {"Mo1–Si(s)": [2.49, 2.52, 2.59, 2.67, 2.81], "Mo1–Mo(s)": [3.09, 3.1], "I2–Si(s)": [2.62], "I3–Si(s)": [3.06], "O4–Si(s)": [1.72, 1.9], "O5–Si(s)": [1.67], "O5–Mo(s)": [2.12]}, "own_bonds_Å": {"Mo1–I2": 2.91, "Mo1–I3": 2.93, "Mo1–O4": 2.31, "Mo1–O5": 2.1}, "bader_charge_e": -2.78, "bader_charges_e": {"Mo1": 0.77, "I2": -0.34, "I3": -0.35, "O4": -1.5, "O5": -1.35}, "work_function_eV": {"clean": 4.58, "with_it": 4.85}, "d_band_centre_of_the_bonded_atoms_when_clean_eV": -0.28, "moment_of_the_cell_μB": 0.36, "largest_move_of_a_slab_atom_Å": 0.82, "wavenumbers_cm-1": "27 41 44 67 96 108 156 193 205 254 271 387 442 575 665", "poses_and_their_eV_above_it_on_the_structures_mesh": [["Mo to 2 Mo and 5 Si; I to 1 Si (×2); O to 2 Si; O to 1 Mo and 1 Si", 0.0], ["Mo to 2 Mo and 4 Si; I to 1 Si; O to 2 Si; O to 1 Si", 0.02], ["Mo to 2 Mo and 5 Si; I to 1 Si (×2); O to 1 Si; O to 1 Mo and 1 Si", 0.26], ["Mo to 2 Mo and 3 Si; I to 1 Si (×2); O to 1 Mo and 1 Si; O to 2 Si", 0.51]], "structure_Å": "Mo1 0.00 0.00 0.72; I2 1.11 -1.91 2.61; I3 0.94 2.07 2.57; O4 -1.98 -0.97 1.40; O5 -1.58 1.38 0.60; Si(s) -0.12 -0.10 -1.77; Mo(s) -0.81 2.34 -1.12; Mo(s) 2.34 -0.82 -1.14; Si(s) -1.71 -1.79 -0.29; Si(s) 1.62 1.52 -0.45; Si(s) -2.79 0.24 0.48; Si(s) 0.73 -2.39 0.06; Si(s) 0.96 3.85 0.08"}, "doubts": ["Some of these results are doubtful; see the notes after them."], "notes_on_the_results": {"doubts": ["It moves an atom of the slab by 0.82 Å, so it doesn't simply lie on the face as that was cut.", "In DFT 1 of its 5 starts didn't stay whole, and the lowest of those became MoO2* + 2 I*, so this minimum may be a high and short-lived one, whose energy is no guide to how strongly the face binds it."]}, "run_times": ["a search for a fragment's poses with the learned potential PET-MAD (89 atoms): 1,098 s on 16 vCPUs (AMD EPYC).", "relaxations with a learned potential, and not DFT (89 atoms): 23 s on one shared H100.", "rev-vdW-DF2 relaxation of a slab, 6 runs (84 to 89 atoms): 23 to 611 s each on 16 vCPUs (AMD EPYC, Intel Xeon).", "rev-vdW-DF2 single point on a slab, with a search for lower electronic states, 4 runs (84 to 89 atoms): 16 to 979 s each on 16 vCPUs (AMD EPYC, Intel Xeon).", "r²SCAN+rVV10 single point on a slab, with a search for lower electronic states, 2 runs (84 to 89 atoms): 92 to 982 s each on 16 vCPUs (AMD EPYC, Intel Xeon).", "optB88-vdW single point on a slab, with a search for lower electronic states, 2 runs (84 to 89 atoms): 29 to 186 s each on 16 vCPUs (AMD EPYC).", "RPBE single point on a slab, with a search for lower electronic states, 2 runs (84 to 89 atoms): 41 to 499 s each on 16 vCPUs (AMD EPYC, Intel Xeon).", "rev-vdW-DF2 force constants of an adsorbate by finite differences in the DFT code (89 atoms): 340 s on 16 vCPUs (AMD EPYC)."]}